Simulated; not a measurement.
{"formula": "Sm3Co2Ge3", "space_group": "Cmcm", "property": "Bader charges", "method": {"name": "r²SCAN, with Bader's analysis of the density", "program": "our DFT code", "known_error": "In our tests on ten compounds of lanthanides with 4f in the core, our DFT code's charge on the lanthanide was 0.03 to 0.08 e higher than VASP's, and no other element's differed by more."}, "notes": ["Sites are numbered by element in the order of the structure's list, and are given only where an element's atoms differ by 0.05 e or more.", "A Bader charge is not an oxidation state: in a salt it's usually smaller, and in an alloy it also counts how the atoms share the space.", "Our own script averages the atoms' charges, and gives any maximum of the density on a bond between two like atoms of a non-metal or metalloid to those atoms.", "Electrons between the atoms, as in an electride, count as an atom's unless the density has a maximum there.", "The remaining notes are on the crystal's structure and ground state.", "Sm is calculated as trivalent, with its 4f electrons held in the core, so their moment and levels are left out. Its PAW file is pslibrary's, regenerated with an added f projector that was set by agreement with VASP.", "r²SCAN puts the magnetic metals Cr, Fe and Co too low in energy beside many of their compounds, so one that has been made can seem unstable, most of all where that element is among its competing phases.", "r²SCAN can give a metal moments that are too large, or that the real one lacks, and can choose the wrong order."], "values": {"mean_charges_e": {"Sm": 1.43, "Co": -0.45, "Ge": -1.12}, "charges_of_unlike_sites_e": {"Ge1": -1.56, "Ge2": -0.9}, "mean_basin_volumes_Å3": {"Sm": 19.4, "Co": 16.5, "Ge": 23.2}}, "structure": {"cell": {"a": 4.243, "b": 10.678, "c": 14.211}, "sites": [["Sm", "4c", 0, 0.135, 0.25], ["Sm", "8f", 0, 0.4152, 0.1095], ["Co", "8f", 0, 0.2891, 0.5857], ["Ge", "4c", 0, 0.8299, 0.25], ["Ge", "8f", 0, 0.1245, 0.041]], "relaxed_in": "r²SCAN", "starting_structure": "a calculated one from the Open Quantum Materials Database"}, "ground_state": {"method": "r²SCAN", "program": "our DFT code", "energy_above_hull_meV_per_atom": 45, "magnetic_order_without_4f_moments": "antiferromagnetic"}, "run_times": {"this_property": ["Our DFT code, r²SCAN single point with Bader charges (32 atoms, 144 k-points, spin-polarised): 2.0 min on 16 vCPUs (AMD EPYC)."]}}